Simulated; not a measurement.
{"formula": "PbFePuO5", "space_group": "C2/c", "property": "refractive index and optical absorption", "method": {"name": "r²SCAN+U by independent particles, moved to HSE06's gap, without excitons, local fields, phonons or spin–orbit coupling", "program": "dft", "known_error": "We have no test on magnets, and in our tests on 54 other crystals with direct gaps over 1.2 eV, it missed the refractive index measured below the gap by 3% on average."}, "notes": ["Spin–orbit coupling, which is left out, splits a partly filled f shell, and may change the gap and this spectrum markedly.", "The onsets share the error of HSE06's gap. We have no test on such magnets, and in our tests on four magnetic dioxides of actinides HSE06 missed the measured gap by 0.3 eV on average.", "The remaining notes are on the crystal's structure and ground state.", "A partly filled 5f shell has several states in r²SCAN, and a calculation can end in one that is up to 0.1 eV per atom above the lowest, with another gap and another ranking of the magnetic orders.", "r²SCAN puts the filled 5f levels of plutonium too high and the empty ones too low, so the real gap may be much wider than r²SCAN's, as it was by 1.5 to 2 eV in our tests of three dioxides.", "r²SCAN+U can choose the wrong magnetic order, or give one to a crystal that really has none."], "caution": "The crystal's structure or ground state is in some doubt; see the notes after the results.", "structure": {"cell": {"a": 7.14, "b": 9.701, "c": 7.85, "beta": 114.03}, "sites": [["Pb", "4e", 0, 0.3292, 0.25], ["Fe", "4e", 0, 0.6846, 0.25], ["Pu", "4a", 0, 0, 0], ["O", "4e", 0, 0.0811, 0.25], ["O", "8f", 0.1064, 0.2044, 0.6129], ["O", "8f", 0.1919, 0.4381, 0.9141]], "relaxed_in": "r²SCAN+U (U = 2.5 eV on Fe)", "starting_structure": "a calculated one from the Alexandria database"}, "values": {"refractive_index_at_long_wavelengths": 2.22, "electronic_permittivity": 4.94, "refractive_index_at_589_nm": 2.33, "refractive_index_at_589_nm_by_polarisation": {"along b": 2.3, "at 29° from a": 2.32, "at 53° from c": 2.37}, "birefringence_at_long_wavelengths": 0.062, "birefringence_at_589_nm": 0.069, "abbe_number": null, "onset_of_direct_absorption_at_1_per_μm_eV": 2.74, "onset_above_band_gap_eV": 0.11, "onset_of_direct_absorption_at_10_per_μm_eV": 3.43, "direct_absorption_at_589_nm_per_μm": 0, "efficiency_of_an_ideal_solar_cell_0.5_μm_thick_by_direct_absorption_percent": 6.6}, "ground_state": {"method": "r²SCAN+U", "program": "dft", "energy_above_hull_meV_per_atom": 98, "magnetic_order": "antiferromagnetic"}, "notes_on_the_results": {"notes": ["Every transition is moved up by 1.49 eV, which makes the least direct gap 2.64 eV, as in HSE06. That is also its band gap, to within 0.02 eV.", "The transition across r²SCAN+U's least direct gap is forbidden or nearly so: its Kane energy 2|p|²/m is under 0.01 eV. The first transition at that point whose mean Kane energy is 1 eV or more lies 2.91 eV higher.", "Some polarisation reaches 1 per μm at 2.71 eV, and at 3.25 eV all of them do, a spread of 0.53 eV. The first polarisation lies along c and the last nearly perpendicular to the bc plane, 84° apart. In between, the strongest absorption falls back to 0.91 per μm, at 2.88 eV.", "Up to 10 eV, the mean ε₂, smoothed by 0.1 eV, has a peak of 5.7 at 8.0 eV.", "The mean index rises by 0.1030 from 656 to 486 nm, for an Abbe number of 12.9, which doesn't count, since the crystal absorbs at or near those wavelengths.", "Sunlight (AM1.5G) offers 4.7 mA/cm² above the band gap of 2.63 eV, of which a film 500 nm thick on a mirror, with no reflection at its front, absorbs 3.1. With only the radiative loss of a perfect absorber with that gap, a film's efficiency would be 6.6%. That is as uncertain as the absorption near the edge.", "The shift exceeds the gap that it corrects, so the strength of the absorption near the edge is uncertain. Where that absorption is strong, the index is uncertain too, even at long wavelengths. In a magnet one shift for all transitions is crude, and those within an ion's own shell, which colour many such crystals, are missing. With Pb and Pu, spin–orbit coupling could lower the edge by anything from almost nothing to about 1.2 eV, and no value from this spectrum is corrected for that. If p, d or f levels of Pb and Pu form a band edge, spin–orbit coupling mixes them, which can brighten a weak or forbidden transition, though not one that parity forbids, and can shrink the spread between polarisations. r²SCAN+U misplaces the f levels of Pu, so the transitions from or to them are unreliable.", "The remaining notes are on the crystal's structure and ground state.", "The ground state's moments on plutonium are the spins alone, without the orbital moments that spin–orbit coupling brings. The real moments on plutonium, and their order, may be quite different, or they may vanish."]}, "run_times": {"this_property": ["HSE06 single point with band energies (32 atoms, 20 k-points, bands at 6 k-points, spin-polarised): 32 min on 32 vCPUs (Intel Xeon).", "PBEsol+U single point, 2 runs (32 atoms, 6 k-points, spin-polarised): 29 to 99 s each on 4 vCPUs (Intel Xeon).", "PBEsol+U search for the lowest filling of the orbitals (32 atoms, 6 k-points, spin-polarised, light settings): 7.7 min on 4 vCPUs (Intel Xeon).", "HSE06 single point with band energies, with its SCF unconverged, 2 runs (32 atoms, 20 k-points, bands at 6 k-points, spin-polarised): 5.6 to 9.9 min each on 32 vCPUs (Intel Xeon).", "r²SCAN+U single point with independent-particle optics, with its SCF unconverged, 2 runs (32 atoms, 80 k-points, spin-polarised): 4.2 min (1 k-point for the optics, 110 empty bands) and 4.9 min (171 empty bands) on 16 vCPUs (Intel Xeon).", "r²SCAN+U single point with independent-particle optics (32 atoms, 80 k-points, 171 empty bands, k·p interpolation between the k-points, spin-polarised): 67 min on 32 vCPUs (Intel Xeon).", "r²SCAN+U single point with independent-particle optics (32 atoms, 80 k-points, 1 k-point for the optics, 110 empty bands, spin-polarised): 34 min on 16 vCPUs (Intel Xeon).", "Together these used 73 vCPU-hours."]}}